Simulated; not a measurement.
{"formula": "Ca6RhAg5", "space_group": "Cmmm", "property": "optical response and colour of a metal", "method": {"name": "r²SCAN", "program": "dft", "known_error": "In our tests on 21 metals, its reflectance near 633 nm missed the measured one by 4 percentage points in the median, but by 19 to 28 in copper, TiN and AuAl₂, and in an earlier test by 38 in VN."}, "notes": ["The spectrum is that of independent particles, without local fields or spin–orbit coupling. The free electrons' damping isn't calculated, but taken as 0.1 eV. The transitions between bands are smeared by 0.1 eV, and their lifetimes, which would smooth peaks and dips, are left out.", "A reflectance is a flat surface's at normal incidence, and the colour is that of its mirror reflection in daylight. They and ε are means over polarisations. The film is free-standing and has that mean ε, and the sunlight is AM1.5G. The sphere is far smaller than the wavelength, and a value for a range is a mean over photon energy.", "r²SCAN puts the filled d bands of Ag too high, so any transitions from them begin too low, in a true metal by some tenths of an eV.", "The lowest plasmon is taken as the first energy at which ε₁ rises through zero with an ε₂ under 2, or under 5 if that zero is sharp. The strongest peak of energy loss can lie far higher. Over 8 eV ε₁ often grazes zero, so the plasmon can be many eV wide, and another zero could have counted. Its energy hasn't been tested against measurement."], "structure": {"cell": {"a": 5.135, "b": 15.367, "c": 7.288}, "sites": [["Ca", "4k", 0, 0, 0.2365], ["Ca", "8n", 0, 0.3405, 0.2425], ["Rh", "2b", 0.5, 0, 0], ["Ag", "2c", 0.5, 0, 0.5], ["Ag", "4i", 0, 0.1699, 0], ["Ag", "4j", 0, 0.1698, 0.5]], "relaxed_in": "r²SCAN", "starting_structure": "a calculated one from the Alexandria database"}, "values": {"unscreened_plasma_energy_of_free_electrons_eV": 5.23, "least_unscreened_plasma_energy_over_polarisations_eV": 5.16, "polarisation_of_plasmon_and_onset": "none, as they are those of the mean ε", "lowest_plasmon_eV": 10.45, "interband_onset_eV": null, "reflectance_percent": {"450 nm": 58, "550 nm": 65, "633 nm": 69, "650 nm": 70}, "permittivity_at_633_nm": {"ε1": -9.6, "ε2": 8.3}, "interband_ε2": {"0.5 eV": 25, "0.75 eV": 23, "1 eV": 28, "1.25 eV": 18, "1.5 eV": 11, "2 eV": 7.7, "3 eV": 3.9, "5 eV": 4.3}, "plasmonic_quality_−ε1/ε2_at_633_nm": 1.2, "colour_CIELAB": {"L*": 85, "a*": -1, "b*": 7, "C*": 7}, "sunlight_absorbed_by_an_opaque_piece_percent": 29, "daylight_through_a_10_nm_film_percent": 46, "width_of_hyperbolic_range_eV": 0.0, "absorption_of_a_small_sphere_in_water_um2_per_um3": {"400 to 700 nm": 44, "700 to 1350 nm": 5.0}, "mean_interband_ε2_from_800_to_2500_nm": 21}, "ground_state": {"method": "r²SCAN", "program": "dft", "energy_above_hull_meV_per_atom": 32, "magnetic_order": "none"}, "notes_on_the_results": {"notes": ["The free electrons' plasma energy is 5.23 eV (5.4 along a, 5.2 along b and 5.2 along c). The mean ε₁ first rises through zero at 4.14 eV, but with an ε₂ of 2.6 that is too damped to count as a plasmon. With such a loss a zero counts only if its width is under a fifth of its energy, and this one's width is 1.17 eV. The lowest zero that is sharp, or has little loss, is the plasmon at 10.45 eV. By axis, the lowest plasmons are: none under 8 eV (a zero at 4.13 eV is too damped) along a, none under 8 eV (a zero at 4.13 eV is too damped) along b and 7.67 eV (a zero at 4.15 eV is too damped) along c.", "Up to 8 eV, the mean ε₂ of the transitions between bands has local peaks of 29 at 0.9 eV and 4.3 at 5.0 eV. It is already over 1 at 0.3 eV, the lowest energy that is looked at, so no onset is given. A clear window, in which it stays under 1 just above the plasmon, is looked for only where the plasmon lies under 5 eV.", "Between 0.5 and 5 eV, a small sphere of it in water absorbs with its most prominent peak at 3.36 eV, where its cross-section for each volume is 88 μm² per μm³ and ε is −2.1 + 3.3i. The sphere's plasmon needs ε₁ near −3.5 and a small ε₂.", "From 5.83 eV to 5.98 eV, ε₁ is negative for one polarisation and positive for another, and that is the widest of several such stretches. But to count as hyperbolic it has to be larger in size than ε₂ in both, and no such range is 0.05 eV wide. Within that stretch it comes nearest at 5.92 eV, where ε is −0.32 + 3.1i along a, −0.32 + 3.1i along b and 0.05 + 3.3i along c."]}, "run_times": {"this_property": ["r²SCAN single point with independent-particle optics (12 atoms, 192 k-points, 96-point k-mesh for the optics, 204 bands, k·p interpolation between the k-points): 2.8 min on 4 vCPUs (AMD EPYC)."]}}